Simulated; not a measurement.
{"formula": "Rb2SnBr2F4", "space_group": "I4/mmm", "property": "effective masses", "method": {"name": "r²SCAN+rVV10 without spin–orbit coupling or phonons, as the bare bands' conductivity masses, averaged over each edge's carriers at 300 K", "program": "The DFT code and BoltzTraP2 26.3.1", "known_error": "In our tests against HSE06 with spin–orbit coupling, r²SCAN's mean masses were 8% off for the electrons of 12 semiconductors and 13% off for the holes of nine, which were mostly too light."}, "notes": ["A carrier's mass is the harmonic mean over directions.", "The distance to the next band is the least at one k-point, among the states within 0.1 eV of the edge.", "Spin–orbit coupling on its heavy atoms can change the masses markedly.", "Spin–orbit coupling splits a degenerate valence top, and can make the holes' density-of-states mass lighter.", "The remaining notes are on the crystal's structure and ground state.", "The gap of a halide in r²SCAN+rVV10 is typically 25 to 35% too narrow, by our tests.", "With spin–orbit coupling a gap in r²SCAN+rVV10 is usually too narrow, so it needn't be nearer the real one than the gap without."], "values": {"electron_mass_mₑ": 0.51, "electron_masses_by_direction_mₑ": {"in the ab plane": 0.84, "along c": 0.29}, "electron_density_of_states_mass_mₑ": 0.57, "effective_density_of_conduction_states_at_300_K_per_cm3": 1.1e+19, "conduction_bottom_at": "Γ", "distance_to_the_next_conduction_band_eV": 2.83, "hole_mass_mₑ": 2.4, "hole_masses_by_direction_mₑ": {"in the ab plane": 3.5, "along c": 1.5}, "hole_density_of_states_mass_mₑ": 4.2, "effective_density_of_valence_states_at_300_K_per_cm3": 2.2e+20, "valence_top_at": "Γ", "distance_to_the_next_valence_band_eV": 0.0}, "structure": {"cell": {"a": 6.877, "c": 8.61}, "sites": [["Rb", "4d", 0, 0.5, 0.25], ["Sn", "2a", 0, 0, 0], ["Br", "4e", 0, 0, 0.2969], ["F", "8h", 0.2043, 0.2043, 0]], "relaxed_in": "r²SCAN+rVV10", "starting_structure": "a calculated one from the Alexandria database"}, "ground_state": {"method": "r²SCAN+rVV10", "program": "dft", "energy_above_hull_meV_per_atom": 59, "magnetic_order": "none"}, "notes_on_the_results": {"notes": ["Two bands meet at the valence top, to within 5 meV."]}, "run_times": {"this_property": ["r²SCAN+rVV10 single point with band energies, 2 runs (9 atoms, 75 k-points): 13 s (bands at 61 k-points) and 16 s (bands at 40 k-points) on 4 vCPUs (Intel Xeon).", "r²SCAN+rVV10 single point with band energies, 4 runs (9 atoms, 75 k-points): from 9 s (bands at 107 k-points) to 15 s (bands at 320 k-points) on 16 vCPUs, summing to 47 s.", "BoltzTraP2, band interpolation and Boltzmann transport (9 atoms, 5 bands, 346 irreducible k-points): 12 s on 4 vCPUs (Intel Xeon).", "Together these used 15 vCPU-minutes."]}}